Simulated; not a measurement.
{"formula": "CoHfBr6", "space_group": "P-31c", "property": "altermagnetism and spin splitting", "method": {"name": "r²SCAN+U+rVV10 (U = 2.3 eV on Co)", "program": "dft", "known_error": "Its classing of a given order agreed with a second analysis for all 137 antiferromagnets in our tests, so it is as sure as the calculated order and structure."}, "notes": ["These values belong to the calculated collinear order, which may well not be the real one, and another order would have others.", "In the calculated order, spins are opposed in all of the Co–Co pairs at 6.20 Å and in none at 6.54 Å. The real crystal's pattern can be another.", "The values leave out spin–orbit coupling.", "The remaining notes are on the crystal's structure and ground state.", "In our tests on five chlorides and bromides, the gap in r²SCAN with a U was up to 1.5 eV too narrow.", "r²SCAN+U+rVV10 can choose the wrong magnetic order, or give one to a crystal that really has none."], "structure": {"cell": {"a": 6.538, "c": 12.397}, "sites": [["Co", "2a", 0, 0, 0.25], ["Hf", "2c", "1/3", "2/3", 0.25], ["Br", "12i", 0.013, 0.3329, 0.1295]], "relaxed_in": "r²SCAN+U+rVV10 (U = 2.3 eV on Co)", "starting_structure": "a calculated one, made by putting other elements into a structure from the Materials Project or the Crystallography Open Database and relaxing it with the learned potential PET-OMat"}, "values": {"is_altermagnet": false, "largest_spin_moment_within_a_sphere_μB": 2.67}, "ground_state": {"method": "r²SCAN+U+rVV10", "program": "dft", "energy_above_hull_meV_per_atom": 0, "magnetic_order": "antiferromagnetic"}, "notes_on_the_results": {"notes": ["It isn't an altermagnet, since an inversion takes one spin's atoms to the other's, which makes the two spins' bands the same at every k-point. None of the orders that were searched is one."]}}